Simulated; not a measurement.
{"formula": "LiTbGe", "space_group": "P-62m", "property": "orbital make-up of the electronic states", "method": {"name": "r²SCAN, with Löwdin's projections of the states", "program": "our DFT code", "known_error": "In our tests on 61 crystals, our DFT code and VASP agreed within 0.05 eV on a centre and 1 point on a share nine times in ten, but another choice of orbitals often changes a share by 10 to 60% of itself, and typically moves a centre by 0.1 eV, or by 0.3 for an early metal's d and 0.7 for a metal's p."}, "notes": ["Our DFT code projects the states on free atoms' orbitals, made orthogonal by Löwdin's method, and our own script averages over energy, so counts and shares are approximate.", "A shell's centre is the mean energy of the middle 80% of its filled states, over all its element's atoms, and its marks are the means around their 10% and 90% points. Its count includes its share of the bonds, so a formally empty shell has one too.", "Energies are from the Fermi level, and states are counted down to −17 eV. A shell may have gaps between its marks, so its centre is a mean and needn't be a level. Weight in a distant band can pull a mark far out, and the centre too.", "Densities of states are of both spins, and are converged to about 5%, except beside narrow peaks and in dips. Those at the Fermi level are averaged over about 0.1 eV, so beside a steep edge they take in its tail.", "The rest of the states lies in shells that aren't named, such as most elements' outer s, or in no orbital, as between the atoms. Most metals' empty p shells aren't projected on, so their neighbours' counts and shares take in part of that weight.", "The d shell of Tb is wide enough to take in part of the neighbours' states, so its weight in the filled states and at the Fermi level can be too high.", "The remaining notes are on the crystal's structure and ground state.", "Tb is calculated as trivalent, with its 4f electrons held in the core, so their moment and levels are left out. Its PAW file is pslibrary's, regenerated with an added f projector that was set by agreement with VASP."], "caution": "The crystal's structure or ground state is in some doubt; see the notes after the results.", "structure": {"cell": {"a": 7.089, "c": 4.245}, "sites": [["Li", "3f", 0.2328, 0, 0], ["Tb", "3g", 0.5782, 0, 0.5], ["Ge", "1b", 0, 0, 0.5], ["Ge", "2c", "1/3", "2/3", 0]], "relaxed_in": "r²SCAN", "starting_structure": "a calculated one from the Materials Project"}, "values": {"filled_shells": {"Tb 5d": {"electrons_per_atom": 2.1, "centre_eV": -2.0, "lower_mark_eV": -6.5, "upper_mark_eV": -0.7}, "Ge 4s": {"electrons_per_atom": 1.4, "centre_eV": -7.98, "lower_mark_eV": -8.5, "upper_mark_eV": -6.8}, "Ge 4p": {"electrons_per_atom": 3.5, "centre_eV": -1.68, "lower_mark_eV": -3.1, "upper_mark_eV": -0.7}}, "states_at_the_fermi_level_per_eV_per_atom": 0.037, "mean_states_per_eV_per_atom_in_ranges_from_the_fermi_level": {"−1.5 to 0 eV": 0.62, "−0.3 to 0 eV": 0.091, "0 to 0.3 eV": 0.037, "0 to 1.5 eV": 0.36}, "shares_at_the_fermi_level_percent": {"Ge 4p": 47, "Tb 5d": 47, "the rest": 5}, "states_at_the_fermi_level_per_eV_per_atom_of_its_element": {"Tb 5d": 0.052, "Ge 4s": 0.0, "Ge 4p": 0.053}}, "ground_state": {"method": "r²SCAN", "program": "our DFT code", "energy_above_hull_meV_per_atom": 0, "magnetic_order_without_4f_moments": "none"}, "notes_on_the_results": {"notes": ["Within 1.5 eV of the Fermi level the density of states, per eV and atom and averaged over about 0.1 eV, is highest (1.08) at −1.40 eV. It stays above half of that from −1.98 to −0.73 eV, which reaches beyond those 1.5 eV. Within 1.5 eV of the Fermi level it is lowest (0.023) at +0.05 eV.", "The remaining notes are on the crystal's structure and ground state.", "The ground state's bands, in r²SCAN, touch or overlap only slightly, and that functional can close a real gap."]}, "run_times": {"this_property": ["Our DFT code, r²SCAN single point with density of states (9 atoms, 324 k-points, 1,936-point k-mesh for the density of states): 15 s on 16 vCPUs (AMD EPYC)."]}}